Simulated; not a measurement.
{"formula": "Y(OH)3", "space_group": "P6_3/m", "property": "point defect", "of": {"defect": "Ca on Y's site"}, "method": {"name": "r²SCAN supercell at one k-point, searched from several starting structures in PBEsol, corrected for its size, and set against HSE06's band edges", "program": "VASP 6.6.1, with our DFT code for the band edges and the permittivity, and pydefect 0.10.1 for the correction", "known_error": "Twenty-four acceptors' levels were 0.26 eV from measured ones on average, and mostly too deep; formation energies were 0.5 eV off for Schottky and Frenkel pairs, nearly all in halides, and a like calculation of neutral oxygen vacancies was 0.8 eV off."}, "notes": ["Charges from +3 to −1 were calculated, in a supercell of 84 atoms whose images lie 9.5 Å apart. There, at one mean-value k-point, away from Γ, VASP relaxed 17 defect structures with PBEsol, and then, with r²SCAN, the best at each charge that the defect held. A relaxation stops, often at its first step in the second functional, once it is predicted to gain under 4 meV more in the first or 8 meV in the second, and that gain is counted. One that runs out of steps may have up to 50 meV left. The size correction (after Kumagai and Oba) uses a static permittivity of 7 to 43 by axis.", "This Ca has no valence electron left to give once the defect's charge is −1, so at +3 the further holes are on the host's atoms. Only the nearest neighbours are listed, so longer bonds may be left out.", "The remaining notes are on the crystal's structure and ground state.", "The gap in r²SCAN is typically 20 to 30% too narrow, by our tests."], "caution": "Some of these results are doubtful; see the notes after them.", "structure": {"cell": {"a": 6.28, "c": 3.532}, "sites": [["Y", "2c", "1/3", "2/3", 0.25], ["O", "6h", 0.396, 0.0846, 0.25], ["H", "6h", 0.2767, 0.1381, 0.25]], "relaxed_in": "r²SCAN", "starting_structure": "a measured one from the Crystallography Open Database"}, "values": {"stable_charges": null, "transition_levels": null, "formation_energy_with_fermi_level_at_valence_band_top_eV": null, "formation_energy_with_fermi_level_in_mid_gap_eV": null}, "ground_state": {"method": "r²SCAN", "program": "our DFT code", "energy_above_hull_meV_per_atom": 0, "magnetic_order": "none"}, "notes_on_the_results": {"notes": ["The band edges are HSE06's, by our DFT code, 5.6 eV apart. Aligned by the mean electrostatic potential, HSE06's valence-band top lies 0.82 eV below r²SCAN's, and its conduction-band bottom 0.39 eV above r²SCAN's, whose gap is 4.35 eV with the supercell's settings. Unless it is said below, a deep level stays put while those edges move, so its depth changes by that edge's shift.", "The defect's levels aren't settled, since at a charge of +3 a run didn't finish or didn't settle.", "The study goes on without counting those runs of the defect, so none of the numbers below is settled. As the Fermi level rises through the gap, the defect's charge goes from +3 to 0, then −1. (+3/0) isn't settled: at a charge of +2, its electron might trap itself in so polar a crystal, and no distortion that would trap it was calculated. Whatever that state's energy, the charges +3 and +1 cross 0.66 eV above the valence-band top and 4.90 eV below the conduction-band bottom. (0/−1) lies 1.28 eV above the valence-band top and 4.28 eV below the conduction-band bottom: its hole traps itself on a pair of O that were 2.86 Å apart. That comes from the closed shell's own orbital, counted from the band edge, which avoids the self-interaction that spreads such a carrier. This level moves with that edge, so HSE06's shift is no part of its depth. A missing state could only deepen the acceptor level.", "At a charge of −1, it has 9 O at 2.48 to 2.54 Å and 6 H at 2.54 to 2.64 Å, where Y had 9 O at 2.41 to 2.45 Å and 6 H at 2.76 Å. At a charge of +3, it has 8 O at 2.37 to 2.69 Å and 6 H at 2.50 to 2.89 Å, where Y had 9 O at 2.41 to 2.45 Å and 6 H at 2.76 Å (of which 1 O is now 3.37 Å away), and 2 O atoms have moved 1.4 to 1.7 Å off their sites, and two O have formed a bond of 1.45 Å. At a charge of 0 the defect has the trapped hole. It is shared by two O, which close from 2.86 to 2.26 Å and hold 57% and 30% of its orbital.", "Formation energy, not settled: 0.18 eV with the Fermi level in mid-gap (−0.24 eV at the valence-band top and −2.60 eV at the conduction-band bottom), under the conditions of growth that favour the defect most, with chemical potentials, counted from the elements at 0 K, of −5.85 eV for Ca and −8.38 eV for Y, in equilibrium with O₂ gas at 1000 K and 1 bar, solid H₂O from the Materials Project and solid Ca(OH)₂ from the Materials Project. Where the energy is below zero, the defect would form until it had moved the Fermi level.", "At a charge of 0 the defect can capture an electron from the conduction-band bottom, which frees 4.28 eV. Its luminescence isn't settled, since its levels aren't, so these numbers are only for information. The atoms then move, by 3.6 amu^½ Å in mass-weighted distance, and give 2.03 eV to phonons, so the emission peaks at 2.25 eV. Of that relaxation, 0.49 eV is the correction for the cell's size, mostly for the ions' polarisation beyond it. The motion and its forces are only those within the cell. By the forces that set off that motion, the phonons' mean energy is 79 meV, and so the Huang–Rhys factor is 26. That makes the band 0.94 eV wide at half its height in the cold, and 0.99 eV at 300 K. The two states' parabolas cross 0.62 eV up, which is the classical barrier to capture without light. Any error in HSE06's gap passes into these energies.", "At a charge of +3 at least one starting structure didn't settle, or rearranged the whole cell, and is left out.", "These further numbers aren't settled. A state at a charge of +2 isn't counted, since this method can't put a further, loosely held hole on the same footing as the trapped first one. If it is counted, then by r²SCAN's own states, at +3, +2, +1 and −1, without the trapped one, the metastable (+3/+2) lies 0.73 eV above the valence-band top.", "The remaining notes are on the crystal's structure and ground state.", "Learned potentials relaxed some other structures of this formula and put them higher, and DFT didn't calculate them, so one may still be lower."]}, "run_times": {"this_property": ["Our DFT code, r²SCAN single point (14 atoms, 112 k-points): 4 s on 4 vCPUs (Intel Xeon).", "Our DFT code, HSE06 single point (14 atoms, 54 k-points): 5 s on 16 vCPUs (Intel Xeon).", "Our DFT code, r²SCAN single point with band energies (14 atoms, 200 k-points, bands at 4 k-points): 6 s on 4 vCPUs (Intel Xeon).", "Our DFT code, r²SCAN DFPT Γ-point phonons, permittivity and Born charges with their ground state (14 atoms, 112 k-points, further k-points of its own for the field's response): 14 s on 16 vCPUs (AMD EPYC).", "pydefect, finite-size charge corrections, 27 runs: 2 to 4 s each on 4 vCPUs, summing to 71 s.", "Its runs, timed or not, include those on the perfect crystal, and any on an element, but not those behind its hull of competing phases."]}}